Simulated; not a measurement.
{"formula": "AgMnO4", "space_group": "P2_1/c", "property": "point defect", "of": {"defect": "interstitial O"}, "method": {"name": "r²SCAN supercell at one k-point, searched from several starting structures in PBEsol, corrected for its size, and set against HSE06's band edges", "program": "VASP 6.6.1, with our DFT code for the band edges and the permittivity, and pydefect 0.10.1 for the correction", "known_error": "This sort of defect wasn't checked systematically, but donors' levels deeper than 0.1 eV were 0.4 eV from measured ones on average, and anion vacancies' 0.6 eV; formation energies were 0.5 eV off for Schottky and Frenkel pairs, nearly all in halides, and a like calculation of neutral oxygen vacancies was 0.8 eV off."}, "notes": ["Charges from +2 to −2 were calculated, in a supercell of 96 atoms whose images lie 11.1 Å apart. There, at one mean-value k-point, away from Γ, VASP relaxed 17 defect structures with PBEsol, and then, with r²SCAN, the best at each charge that the defect held. A relaxation stops, often at its first step in the second functional, once it is predicted to gain under 4 meV more in the first or 8 meV in the second, and that gain is counted. One that runs out of steps may have up to 50 meV left. The size correction (after Kumagai and Oba) uses a static permittivity of 9.5 to 12.7 by axis.", "The remaining notes are on the crystal's structure and ground state.", "r²SCAN puts Cu's and Ag's filled d levels too high, so such a compound's gap is typically 0.8 to 1.5 eV too narrow, and can close."], "caution": "Some of these results are doubtful; see the notes after them.", "values": {"host_band_gap_eV": 1.44, "stable_charges": [1, 0, -1], "transition_levels": [{"charges": "+1/0", "above_valence_band_eV": 0.6, "below_conduction_band_eV": 0.83}, {"charges": "0/-1", "above_valence_band_eV": 1.26, "below_conduction_band_eV": 0.18}], "formation_energy_with_fermi_level_at_valence_band_top_eV": {"+2": 1.8, "+1": 0.94, "0": 1.54, "-1": 2.8}, "formation_energy_with_fermi_level_in_mid_gap_eV": 1.54, "growth_for_these_energies": {"chemical_potentials_from_elements_at_0_K_eV": {"O": 0.0}, "in_equilibrium_with": ["the phases into which the crystal would decompose, in its place"]}, "unpaired_electrons": {"+1": 1, "0": 0, "-1": 1}, "capture_of_a_carrier": {"charge_before": 1, "captures": "electron", "zero_phonon_line_eV": 0.83, "relaxation_energy_eV": 0.12, "mean_phonon_energy_meV": null, "huang_rhys_factor": null, "classical_barrier_to_nonradiative_capture_eV": null, "emission_peak_if_radiative_eV": 0.71, "emission_width_at_300_K_eV": 0.18}}, "structure": {"cell": {"a": 5.568, "b": 8.269, "c": 8.687, "beta": 126.11}, "sites": [["Ag", "4e", 0.0986, 0.0395, 0.343], ["Mn", "4e", 0.3915, 0.6884, 0.6532], ["O", "4e", 0.1973, 0.646, 0.0892], ["O", "4e", 0.23, 0.5612, 0.4826], ["O", "4e", 0.2818, 0.2264, 0.788], ["O", "4e", 0.4212, 0.6152, 0.8369]], "relaxed_in": "r²SCAN", "starting_structure": "a measured one from the Crystallography Open Database"}, "ground_state": {"method": "r²SCAN", "program": "our DFT code", "energy_above_hull_meV_per_atom": 75, "magnetic_order": "none"}, "notes_on_the_results": {"notes": ["Aligned by the mean electrostatic potential, HSE06's valence-band top lies 0.52 eV below r²SCAN's, and its conduction-band bottom 0.21 eV above r²SCAN's, whose gap is 0.71 eV with the supercell's settings. Unless it is said below, a deep level stays put while those edges move, so its depth changes by that edge's shift.", "At a charge of −1 the electron has a wide orbital made of the band's own states, so that electron's energy is counted from the conduction-band bottom, and moves with it from r²SCAN to HSE06.", "At a charge of −1, with one unpaired electron and 53% of the atoms' spin on one Mn, it has 1 O at 1.35 Å. At a charge of 0, it has 1 O at 1.36 Å. At a charge of +1, with one unpaired electron and 50% of the atoms' spin on one O and one Ag, it has 1 O at 1.36 Å.", "By these energies the crystal can't form from O₂ at 1000 K and 1 bar (−1.10 eV for O), so, of the growths that its competing phases allow, the one that needs the least of that gas is taken, whether or not it is the best. These energies put the crystal 68 meV per atom above its competing phases of other formulas, so it is taken as level with them, which narrows the chemical potentials' range or fixes them.", "At a charge of +1 the defect can capture an electron from the conduction-band bottom, which frees 0.83 eV. The atoms then move, by 1.6 amu^½ Å in mass-weighted distance, and give 0.12 eV to phonons, so the emission peaks at 0.71 eV. Of that relaxation, 0.04 eV is the correction for the cell's size, mostly for the ions' polarisation beyond it. The motion and its forces are only those within the cell. They relax too little within the cell for the phonons' energy to be told from noise, but by a classical estimate the band is 0.18 eV wide at half its height at 300 K. As it came, that energy is 58 meV, for a Huang–Rhys factor of 2.1, which is only for information. The two states' parabolas cross 1.1 eV up, which is the classical barrier to capture without light. Any error in HSE06's gap passes into these energies. With so little relaxation the barrier can't be told from noise either. In our tests in GaN, this method's emission peaks were 0.15 to 0.9 eV too low.", "With the Fermi level at the valence-band top, the formation energy is 5.77 eV at a charge of −2. By these runs that charge is never stable, and in a larger cell the defect may not keep it.", "No growth is in equilibrium with so unstable a crystal. Its own atoms' chemical potentials are on average 0.07 eV higher than those that are used, and one element's may be many times that, which would shift the formation energies, but not the levels.", "At a charge of +2, where it isn't stable, the last carriers may be the band's own, which only so small a cell holds near the defect. Each charge's spin was chosen at a k-point that splits degenerate levels, and in PBEsol unless another came close there, so a higher one may be the true one. Only its likeliest places were calculated, so a lower one may have been missed. Only the nearest neighbours are listed, so longer bonds may be left out.", "Another form of this crystal is 5 meV per atom lower, so this one may be unstable to a distortion that this supercell can't hold."]}, "run_times": {"this_property": ["Our DFT code, r²SCAN single point (24 atoms, 36 k-points): 14 s on 4 vCPUs (Intel Xeon 6975P-C).", "Our DFT code, HSE06 single point with band energies (24 atoms, 54 k-points, bands at 2 k-points): 3.3 min on 16 vCPUs (AMD EPYC).", "Our DFT code, r²SCAN single point with band energies (24 atoms, 60 k-points, bands at 4 k-points): 20 s on 16 vCPUs (Intel Xeon).", "Our DFT code, r²SCAN DFPT Γ-point phonons, permittivity and Born charges with their ground state (24 atoms, 120 k-points, further k-points of its own for the field's response): 10 min on 16 vCPUs (Intel Xeon).", "pydefect, finite-size charge corrections, 16 runs: 2 to 5 s each on 4 vCPUs, summing to 46 s.", "Its runs, timed or not, include those on the perfect crystal, and any on an element, but not those behind its hull of competing phases."]}}